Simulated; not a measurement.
{"formula": "NaPrO2", "space_group": "I4_1/amd", "property": "point defect", "of": {"defect": "Zr on Pr's site"}, "method": {"name": "r²SCAN supercell at one k-point, searched from several starting structures in PBEsol, corrected for its size, and set against HSE06's band edges", "program": "VASP 6.6.1, with our DFT code for the band edges and the permittivity, and pydefect 0.10.1 for the correction"}, "notes": ["Charges from +1 to −1 were calculated, in a supercell of 64 atoms whose images lie 9.6 Å apart. There, at one mean-value k-point, away from Γ, VASP relaxed nine defect structures with PBEsol, and then, with r²SCAN, the best at each charge that the defect held. A relaxation stops, often at its first step in the second functional, once it is predicted to gain under 4 meV more in the first or 8 meV in the second, and that gain is counted. One that runs out of steps may have up to 50 meV left. The size correction (after Kumagai and Oba) uses a static permittivity of 14 to 27 by axis.", "Aligned by the mean electrostatic potential, HSE06's valence-band top lies 0.74 eV below r²SCAN's, and its conduction-band bottom 0.11 eV above r²SCAN's, whose gap is 3.89 eV with the supercell's settings. The 4f electrons of Pr are held in the core, so any band edge, level or trapping that they would bring is left out. Unless it is said below, a deep level stays put while those edges move, so its depth changes by that edge's shift.", "The competing phases have Pr only as trivalent, so a real phase with another valence could raise the defect's least cost.", "The remaining notes are on the crystal's structure and ground state.", "Pr is calculated as trivalent, with its 4f electrons held in the core, so their moment and levels are left out. Its PAW file is pslibrary's, regenerated with an added f projector that was set by agreement with VASP.", "Pr's filled 4f level can really lie above the anions' bands, and narrow the gap greatly.", "The gap in r²SCAN is usually too narrow, unless a real 4f level lies inside it."], "caution": "Some of these results are doubtful; see the notes after them.", "values": {"host_band_gap_eV": 4.74, "stable_charges": [1, 0], "further_charges_may_be_stable": true, "transition_levels": [{"charges": "+1/0", "above_valence_band_eV": 4.32, "below_conduction_band_eV": 0.42, "kind": "electron localised at the defect"}], "formation_energy_with_fermi_level_at_valence_band_top_eV": {"+1": -2.75, "0": 1.57}, "formation_energy_with_fermi_level_in_mid_gap_eV": -0.38, "growth_for_these_energies": {"favours_the_defect": "most", "chemical_potentials_from_elements_at_0_K_eV": {"Zr": -2.52, "Pr": -1.71}, "in_equilibrium_with": ["elemental Na", "solid Pr₂O₃ from the Materials Project", "solid Na₂ZrO₃ from the Materials Project"]}, "unpaired_electrons_outside_4f_shells": {"+1": 0, "0": 1}, "capture_of_a_carrier": {"charge_before": 0, "captures": "hole", "zero_phonon_line_eV": 4.32, "relaxation_energy_eV": 1.07, "mean_phonon_energy_meV": 59, "huang_rhys_factor": 17.9, "classical_barrier_to_nonradiative_capture_eV": 2.48, "emission_peak_if_radiative_eV": 3.25, "emission_width_at_300_K_eV": 0.66}}, "structure": {"origin_choice": 2, "cell": {"a": 4.784, "c": 11.135}, "sites": [["Na", "4a", 0, 0.75, 0.125], ["Pr", "4b", 0, 0.25, 0.375], ["O", "8e", 0, 0.25, 0.156]], "relaxed_in": "r²SCAN", "starting_structure": "a calculated one from the Materials Project"}, "ground_state": {"method": "r²SCAN", "program": "our DFT code", "energy_above_hull_meV_per_atom": 0, "magnetic_order_without_4f_moments": "none"}, "notes_on_the_results": {"notes": ["At the level (+1/0) the electron is localised on a single Zr (one with 6 O neighbours). Its energy is taken from the orbital that it fills, in the distorted cell with that orbital empty, since r²SCAN would spread it out, and moves with the conduction-band bottom from r²SCAN to HSE06. It isn't known whether the defect can turn negative, since no starting structure put a second electron into the first one's distortion.", "At a charge of +1, it has 6 O at 2.12 to 2.21 Å, where Pr had 6 O at 2.42 Å. At a charge of 0 the defect has the localised electron. 80% of its orbital is on one Zr. The Zr's 6 bonds to O, of 2.12 to 2.21 Å, lengthen by between 0.02 and 0.14 Å.", "At a charge of 0 the defect can capture a hole from the valence-band top, which frees 4.32 eV. The atoms then move, by 1.5 amu^½ Å in mass-weighted distance, and give 1.07 eV to phonons, so the emission peaks at 3.25 eV. Of that relaxation, 0.41 eV is the correction for the cell's size, mostly for the ions' polarisation beyond it. The motion and its forces are only those within the cell. By the forces that set off that motion, the phonons' mean energy is 59 meV, and so the Huang–Rhys factor is 18. That makes the band 0.59 eV wide at half its height in the cold, and 0.66 eV at 300 K. The two states' parabolas cross 2.5 eV up, which is the classical barrier to capture without light. Any error in HSE06's gap passes into these energies. Stiff modes rule the phonons' mean energy, so the Huang–Rhys factor is a lower bound. This isn't the light of a transition within Zr's own d or f shells, which wasn't calculated. The hole is taken from its band's edge, though by this method it first traps itself in this crystal, by 0.35 eV, which would lower the zero-phonon line by as much. In our tests in GaN, this method's emission peaks were 0.15 to 0.9 eV too low.", "Where Zr has a partly filled d or f shell, its levels are less sure, since r²SCAN misplaces such a shell. At a charge of −1 the extra electrons spread widely from each of the search's usual starting structures that settled in PBEsol, whose conduction band lies too low. So three distorted starting structures were relaxed again at a k-point where that band lies 0.91 eV higher. None gave a settled structure with those electrons localised in the gap. A DX centre isn't ruled out.", "O₂ is taken as no richer than at 1000 K and 1 bar, and all else is at 0 K. With the Fermi level less than 2.75 eV above the valence-band top its energy is below zero, so it would form until it had pushed the Fermi level back.", "Only the nearest neighbours are listed, so longer bonds may be left out. HSE06 often makes so wide a gap too narrow, by a few tenths of an eV or, in the widest, by over 2 eV, so levels may lie further from one edge or both than is given, and one just inside the true gap may be missed. The edges' error also passes into the formation energies of charged states, and of those with a shallow or localised carrier.", "The remaining notes are on the crystal's structure and ground state.", "Learned potentials relaxed some other structures of this formula and put them higher, and DFT didn't calculate them, so one may still be lower."], "on_the_method": {"known_error": "Twenty donors' levels were 0.15 eV from measured ones on average, but the seven deeper than 0.1 eV were 0.4 off and the worst 1.4; formation energies were 0.5 eV off for Schottky and Frenkel pairs, nearly all in halides, and a like calculation of neutral oxygen vacancies was 0.8 eV off."}}, "run_times": {"this_property": ["Our DFT code, r²SCAN single point (8 atoms, 75 k-points): 6 s on 4 vCPUs (Intel Xeon).", "Our DFT code, HSE06 single point with band energies (8 atoms, 75 k-points, bands at 2 k-points): 24 s on 16 vCPUs (AMD EPYC).", "Our DFT code, r²SCAN single point with band energies (8 atoms, 147 k-points, bands at 4 k-points): 8 s on 4 vCPUs (Intel Xeon).", "Our DFT code, r²SCAN DFPT Γ-point phonons, permittivity and Born charges with their ground state (8 atoms, 75 k-points, 144-point k-mesh for the field's response in a reduced basis, 384-point k-mesh for the sum of the electric susceptibility): 3.3 min on 4 vCPUs (AMD EPYC).", "pydefect, finite-size charge corrections, 14 runs: 2 to 4 s each on 4 vCPUs (Intel Xeon), summing to 38 s.", "Its runs, timed or not, include those on the perfect crystal, and any on an element, but not those behind its hull of competing phases."]}}